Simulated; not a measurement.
{"formula": "MnCO3", "space_group": "P2/c", "property": "refractive index and optical absorption", "method": {"name": "r²SCAN+U by independent particles, moved to HSE06's gap, without excitons, local fields, phonons or spin–orbit coupling", "program": "dft", "known_error": "We have no test on magnets, and in our tests on 54 other crystals with direct gaps over 1.2 eV, it missed the refractive index measured below the gap by 3% on average."}, "notes": ["In a magnet one shift for all transitions is crude, and those within an ion's own shell, which colour many such crystals, are missing.", "The onsets share the error of HSE06's gap. We have no test on such salts of divalent manganese, and in our tests on ten ionic halides without moments, to which it gave 4 to 6 eV, HSE06 was 1.1 to 2.6 eV narrower than the measured band gap.", "The remaining notes are on the crystal's structure and ground state.", "A real form can lie above another if it is made at high pressure or temperature. DFT can also misrank two forms, as r²SCAN puts rutile above anatase, and hcp Co above bcc.", "In our tests on oxides of divalent Mn or Ni, the gap in r²SCAN with a U was mostly too narrow, by up to 1.8 eV.", "r²SCAN+U can choose the wrong magnetic order, or give one to a crystal that really has none."], "structure": {"cell": {"a": 3.81, "b": 4.796, "c": 6.105, "beta": 106.09}, "sites": [["Mn", "2e", 0, 0.1864, 0.25], ["C", "2f", 0.5, 0.6859, 0.25], ["O", "2f", 0.5, 0.4174, 0.25], ["O", "4g", 0.2365, 0.1789, 0.6158]], "relaxed_in": "r²SCAN+U (U = 1.7 eV on Mn)", "starting_structure": "a calculated one from the Materials Project"}, "values": {"refractive_index_at_long_wavelengths": 1.73, "electronic_permittivity": 3.01, "refractive_index_at_589_nm": 1.76, "refractive_index_at_589_nm_by_polarisation": {"at 30° from c": 1.61, "along b": 1.81, "at 46° from a": 1.84}, "birefringence_at_long_wavelengths": 0.219, "birefringence_at_589_nm": 0.233, "abbe_number": 47, "onset_of_direct_absorption_at_1_per_μm_eV": 5.39, "onset_above_band_gap_eV": 0.12, "onset_of_direct_absorption_at_10_per_μm_eV": 5.69, "direct_absorption_at_589_nm_per_μm": 0, "efficiency_of_an_ideal_solar_cell_0.5_μm_thick_by_direct_absorption_percent": 0.0}, "measured": ["Measured on MnCO3 (calcite type, R-3c): refractive index 1.738 (geometric mean of ordinary (twice) and extraordinary indices).", "Measured on MnCO3 (rhodochrosite, R-3c): refractive index 1.818 (single crystal, at 589 nm, in the basal plane, 298 K).", "Measured on MnCO3 (rhodochrosite, R-3c): refractive index 1.816 (at 589 nm, in the basal plane, natural mineral).", "Measured on MnCO3 (rhodochrosite, R-3c): refractive index 1.82 (single crystal, at 589 nm, in the basal plane).", "Measured on MnCO3 (rhodochrosite, R-3c): size of the birefringence 0.22 (at 589 nm)."], "ground_state": {"method": "r²SCAN+U", "program": "dft", "energy_above_hull_meV_per_atom": 35, "magnetic_order": "antiferromagnetic"}, "notes_on_the_results": {"notes": ["Every transition is moved up by 1.07 eV, which makes the least direct gap 5.37 eV, as in HSE06. The band gap in HSE06 is 5.27 eV, and without phonons nothing is absorbed between the two.", "The transition across r²SCAN+U's least direct gap is weak: its Kane energy 2|p|²/m is 0.22 eV, as a mean over polarisations. The first transition at that point whose mean Kane energy is 1 eV or more lies 2.82 eV higher.", "Some polarisation reaches 1 per μm at 5.37 eV, and at 5.64 eV all of them do, a spread of 0.27 eV. The first polarisation lies at 48° from a and the last at 29° from c, 88° apart.", "Up to 12 eV, the mean ε₂, smoothed, has peaks of 0.93 at 5.8 eV, 3.1 at 7.7 eV and 2.9 at 8.3 eV.", "The remaining notes are on the crystal's structure and ground state.", "The crystal's relaxation began in space group P-1 with 10 atoms in the primitive cell, and ended within 0.03 Å of the higher symmetry of space group P2/c.", "The crystal lies 35 meV per atom above another structure of this formula, a measured one (COD 2101387) in space group R-3c."]}, "run_times": {"this_property": ["HSE06 single point with band energies (20 atoms, 24 k-points, bands at 7 k-points, spin-polarised): 34 s on 16 vCPUs (AMD EPYC).", "r²SCAN+U single point with independent-particle optics, 2 runs (20 atoms, 160 k-points, spin-polarised): 21 s (1 k-point for the optics, 52 empty bands) and 16 min (71 empty bands) on 16 vCPUs (AMD EPYC).", "Together these used 4.6 vCPU-hours."]}}